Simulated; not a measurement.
{"step": "RuCl4* + AlCl2* → AlCl3* + RuCl3*", "face": "RuAl(110)", "about": "Part of a network of reactions for the thermal atomic layer deposition of RuAl on itself. The slab was cut from the crystal at rev-vdW-DF2's lattice (a = 2.993 Å), and is 6.3 Å thick, with its lowest 50% of atoms held and Al and Ru outermost. In rev-vdW-DF2 its surface energy is 42% above that of the lowest face that was tried, (100), at chemical potentials midway between those of the film's equilibria with its two neighbouring solids. In rev-vdW-DF2's tests of this slab with Cl, CO and an adatom, a finer k-mesh than the energies' moved an energy of adsorption by up to 0.007 eV (0.4%), a wider cell (where the site was the same) by 0.01 eV (0.6%), and more held layers by 0.05 eV (2.7%), where the percentages are of those energies' mean size. The clean slab has no moment in rev-vdW-DF2, but r²SCAN+rVV10 has a magnetic state that is 1 meV an atom lower, which isn't used.", "method": "Plane-wave PAW DFT in our DFT code. rev-vdW-DF2 made the structures and vibrations, from starts that learned potentials proposed, and r²SCAN+rVV10, optB88-vdW and RPBE are single points on those structures. optB88-vdW is close kin to rev-vdW-DF2, so their agreement shows little, and RPBE has no dispersion, so it binds large fragments too weakly. A star marks what is adsorbed. Each fragment is alone in its cell on a clean face, where a film that grows is crowded and rough. Energies are electronic, with no zero-point energy unless they say so. The slab is Al32Ru32, with its lowest 32 atoms held, in a cell of 1.01 nm² by 22.5 Å, with a dipole correction. Its k-mesh is 2×2 shifted for structures and 3×3 for energies, which are extrapolated from a Gaussian smearing of 0.2 eV. Each energy had a search for lower electronic states. rev-vdW-DF2's also tested for a magnet, and the other methods have spin only where it found one. Wavenumbers are with the slab held still, so by the reduced mass the stretch of a bond to one of its atoms is too low, by up to about half where that atom is much the lighter. Reactants and products are each at their lowest found, and apart, from runs that aren't among those timed here. For a metal complex that any cycle doses, a whole silane, H2, O2, O3 and N2O, that is only among the forms in which it lands from the gas. Atoms count as bonded within 1.22 times the sum of their covalent radii plus 0.1 Å, and hollows of different stacking aren't told apart.", "search": "The learned potential PET-MAD began 18 scans and 40 guesses with the bonds half made, and refined the lowest, which it also tried at 24 other places. Another learned potential climbed from 32 copies of the lowest tops. DFT tried 2 of the lowest paths, and a lower one may exist. Moves between sites and conformers are taken to be faster than the step. One calculator jumped between all these structures, which is the likely cause of any warning on its trajectory's energy.", "known_errors": ["Against 15 barriers of small molecules on Ru, Rh, Ir and NiAl, derived from measurements (three are those of functionals that match molecular beams, one of them RPBE), the mean absolute error was 0.41 eV (46% of the mean size) in rev-vdW-DF2, 0.50 (55%) in r²SCAN+rVV10, 0.35 (39%) in optB88-vdW and 0.16 (18%) in RPBE. On average rev-vdW-DF2 put the 7 from the gas 0.56 eV (77%) too low, the 5 splittings on the surface 0.29 eV (31%) too low and the 3 recombinations 0.28 eV (22%) too high. In rev-vdW-DF2, 29 differences between them of over 0.2 eV (0.87 on average) were 58% off, and 86% had the right sign. So rev-vdW-DF2 missed our pass mark (0.2 eV and 25%, with differences under 50% off and 85% right in sign). RPBE met it. Trends between faces are barely tested. No measured case had a halogen, a precursor or a large ligand, or was on Mo or a silicide.", "In all 26 whole reactions that were checked against tabulated enthalpies (of metal halides, carbonyls and RuO₄), all four methods put the way from the gaseous precursor to the film too far uphill, by a mean 1.6 to 1.9 eV a molecule (47% to 57% of the mean size). Their spread doesn't show this error, and how it's shared among the steps is unknown.", "A random 162 steps were searched again on PET-MAD alone, about three times as hard and from another seed. In rev-vdW-DF2 its top was over 0.1 eV lower (about 14% of a typical barrier) in 24, and that much higher in 11. Only 10 of the lower ones were converged saddles that lead to the products, and those were at most 0.5 eV lower.", "As a test of the program alone, VASP made r²SCAN+rVV10 single points on the same structures for 1099 steps of smaller fragments without spin. Its barriers differed from our DFT code's by a mean 0.004 eV (0.6% of their mean size), and by at most 0.03."], "outcome": "The top is a saddle that was converged on DFT's forces, with a negative curvature along its mode. DFT relaxations from its two sides gave the structures before and after it. Those could stop at 0.05 eV/Å, so either may be a shelf and no true minimum. It's the highest point of a path of several stages, not all of which DFT followed.", "top_above_the_reactants_eV": {"r²SCAN+rVV10": 0.85, "optB88-vdW": 0.74, "RPBE": 0.97}, "reaction_energy_eV": {"rev-vdW-DF2": 0.29, "r²SCAN+rVV10": 0.26, "optB88-vdW": 0.31, "RPBE": 0.42, "range": "0.16 eV, 50% of their mean size (0.05 eV without RPBE)", "signs": "agree"}, "rates": {"about": "By transition-state theory, at kT/h over the highest in free energy of the top and the two sides, with no tunnelling, diffusion or count of equivalent paths. Where two fragments meet, a constant is per site, and is to be multiplied by both coverages. The adsorbate's atoms vibrate harmonically on a rigid slab, with imaginary modes and those under 50 cm⁻¹ raised to that, which understates the entropy of what is loosely bound.", "°C": [200, 300, 400], "forward": {"rev-vdW-DF2_zero_point_change_to_the_top_eV": -0.03, "rev-vdW-DF2_prefactor_over_the_top_at_300_°C_per_s": "1.5e+13", "log10_rate_constant_per_s": {"rev-vdW-DF2": [5.0, 6.4, 7.5], "r²SCAN+rVV10": [4.4, 6.0, 7.1], "optB88-vdW": [5.6, 7.0, 7.9], "RPBE": [3.1, 4.9, 6.2], "range": [2.5, 2.1, 1.7], "range_without_RPBE": [1.2, 1.0, 0.8]}}, "backward": {"rev-vdW-DF2_zero_point_change_to_the_top_eV": -0.01, "rev-vdW-DF2_prefactor_over_the_top_at_300_°C_per_s": "6.2e+12", "log10_rate_constant_per_s": {"rev-vdW-DF2": [7.5, 8.4, 9.1], "r²SCAN+rVV10": [6.6, 7.7, 8.4], "optB88-vdW": [8.4, 9.2, 9.7], "RPBE": [7.0, 8.0, 8.7], "range": [1.8, 1.5, 1.3], "range_without_RPBE": [1.8, 1.5, 1.3]}}}, "in_rev-vdW-DF2": {"apart": {"RuCl4*": "Ru to 1 Al; Cl to 1 Ru (×4)", "AlCl2*": "Al to 2 Al and 2 Ru; Cl to 1 Ru", "AlCl3*": "Al to 1 Al and 2 Ru; Cl to 1 Ru (×2)", "RuCl3*": "Ru to 2 Al and 2 Ru; Cl to 1 Ru; Cl to 2 Ru (×2)"}, "along_the_path": {"before": {"eV_against_the_top_on_the_structures_mesh": -0.46, "parting_Ru1–Cl3_Å": 2.44, "forming_Cl3–Al6_Å": 2.34, "bonded": "Ru to 2 Al and 2 Ru; Cl to 1 Ru (×3); Cl to 1 Al and 1 Ru; Al to 1 Ru"}, "top": {"eV_against_the_top_on_the_structures_mesh": 0.0, "parting_Ru1–Cl3_Å": 3.31, "forming_Cl3–Al6_Å": 2.23, "bonded": "Ru to 2 Al and 2 Ru; Cl to 1 Ru (×3); Cl to 1 Al and 1 Ru; Al to 2 Al and 2 Ru"}, "after": {"eV_against_the_top_on_the_structures_mesh": -0.27, "parting_Ru1–Cl3_Å": 4.39, "forming_Cl3–Al6_Å": 2.25, "bonded": "Ru to 2 Al and 2 Ru; Cl to 2 Ru; Cl to 1 Al; Cl to 1 Ru (×3); Al to 2 Al and 2 Ru"}}, "at_the_top": {"bonds_to_the_slab_Å": {"Ru1–Al(s)": [2.51, 2.6], "Ru1–Ru(s)": [2.79, 2.95], "Cl2–Ru(s)": [2.37], "Cl4–Al(s)": [2.53], "Cl4–Ru(s)": [2.56], "Cl5–Ru(s)": [2.38], "Al6–Ru(s)": [2.52, 2.83], "Al6–Al(s)": [3.06, 3.09], "Cl8–Ru(s)": [2.5]}, "own_bonds_Å": {"Ru1–Cl2": 2.32, "Ru1–Cl4": 2.46, "Ru1–Cl5": 2.33, "Cl3–Al6": 2.23, "Al6–Cl7": 2.15, "Al6–Cl8": 2.24}, "bader_charge_e": -1.4, "bader_charges_e": {"Ru1": 0.01, "Cl2": -0.42, "Cl3": -0.76, "Cl4": -0.53, "Cl5": -0.43, "Al6": 2.17, "Cl7": -0.78, "Cl8": -0.69}, "work_function_eV": {"clean": 4.91, "with_it": 5.59}, "d_band_centre_of_the_bonded_atoms_when_clean_eV": -0.83, "moment_of_the_cell_μB": 0.46, "largest_move_of_a_slab_atom_Å": 0.19, "wavenumbers_cm-1": "69i 24 47 51 61 68 73 80 88 102 120 129 152 167 173 188 212 220 223 289 322 336 391 462", "structure_Å": "Ru1 0.00 0.00 2.01; Cl2 -1.99 1.09 2.49; Cl3 1.89 2.55 2.96; Cl4 -0.95 -2.27 2.09; Cl5 2.00 -1.10 2.45; Al6 3.95 2.24 2.18; Cl7 4.98 0.68 3.24; Cl8 5.12 4.09 2.64; Al(s) 0.73 1.42 -0.04; Al(s) -0.89 -1.01 -0.11; Ru(s) -1.83 1.37 0.14; Ru(s) 1.78 -0.96 0.08; Ru(s) -0.04 -3.47 0.02; Al(s) 2.52 3.79 -0.04; Al(s) 5.95 1.43 -0.03; Ru(s) 3.38 1.31 -0.10; Ru(s) 5.09 3.86 0.15"}}, "doubts": ["Some of these results are doubtful; see the notes after them."], "notes_on_the_results": {"doubts": ["The top has a moment, but r²SCAN+rVV10 would make the whole slab a magnet. So that method ran without spin, and its energy includes rev-vdW-DF2's change with spin, of -0.00 eV."]}, "run_times": ["a search for a fragment's poses with the learned potential PET-MAD (69 atoms): 853 s on 16 vCPUs (Intel Xeon).", "a search for a step's saddles with the learned potential PET-MAD (72 atoms): 1,581 s on 16 vCPUs (Intel Xeon).", "rev-vdW-DF2 search for a saddle and its ends in our DFT code, with the learned potential PET-MAD choosing the steps, 2 runs (72 atoms): 395 to 9,948 s each on 16 vCPUs (AMD EPYC, Intel Xeon).", "rev-vdW-DF2 relaxation of a slab in our DFT code (64 atoms): 22 s on 16 vCPUs (AMD EPYC).", "rev-vdW-DF2 single point on a slab in our DFT code, with a search for lower electronic states, 4 runs (64 to 72 atoms): 35 to 566 s each on 16 vCPUs (AMD EPYC, Intel Xeon).", "r²SCAN+rVV10 single point on a slab in our DFT code, with a search for lower electronic states, 2 runs (64 to 72 atoms): 60 to 93 s each on 16 vCPUs (AMD EPYC).", "optB88-vdW single point on a slab in our DFT code, with a search for lower electronic states, 2 runs (64 to 72 atoms): 61 to 233 s each on 16 vCPUs (AMD EPYC, Intel Xeon).", "RPBE single point on a slab in our DFT code, with a search for lower electronic states, 2 runs (64 to 72 atoms): 22 to 150 s each on 16 vCPUs (AMD EPYC, Intel Xeon).", "searches for saddles and their ends with a learned potential, and not DFT (72 atoms): 8 s on one shared H100.", "rev-vdW-DF2 force constants of an adsorbate by finite differences in our DFT code, 2 runs (72 atoms): 473 to 1,093 s each on 16 vCPUs (AMD EPYC, Intel Xeon)."]}